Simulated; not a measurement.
{"material": "amorphous Si₀.₆Hf₀.₄O₂ on InGaAs₂", "family": "amorphous insulators on silicon, germanium and other cubic channels", "design": {"channel": "InGaAs2", "host": "Si", "guest": "Hf", "share": 0.4, "nitrogen": 0}, "what": "one periodic stack of amorphous Si₀.₆Hf₀.₄O₂ and InGaAs₂(001), with two interfaces", "formula": "Ga24Hf20In24As40O112Si30", "method": "A stack is periodic, with two abrupt interfaces on InGaAs₂(001), and has no native oxide, interlayer, hydrogen or fixed charge. Both of the channel's faces end in Ga and In. The insulator has just enough extra anions to take the electrons of the faces' cut bonds. The channel is an unstrained, ordered cell of eight atoms, and not a random alloy. The insulator was melted and quenched between the faces by the learned potential PET-MAD, with every mass set to 25 u, under restraints that keep the channel whole, its back bonds free of anions, the anions apart and the film unpolarised. Then r²SCAN relaxed it for up to about eight steps at one k-point, with the channel's inner planes held, and lined up the two sides by the potentials at their atoms. The insulator's edges are medians over 6 cells of the glass alone, which PET-MAD quenched and r²SCAN relaxed. They are from PBE0 with 1/ε∞ of exact exchange, in one snapshot of PET-MAD's zero-point and 300 K vibrations. The channel's edges are HSE06's at r²SCAN's lattice, with the valence edge raised as spin–orbit coupling raises r²SCAN's. The code is our DFT code, but for the channel's lattice and spin–orbit shift and the glass's ε∞, which are VASP's.", "check_against_measurements": {"summary": "This method failed its check, against internal photoemission from one group on 12 channels and photoemission from seven groups on silicon. Between channels, a change in the insulator's conduction edge over the channel's valence edge was 0.68 eV off (root mean square), where 0.5 was allowed and predicting no change gives 0.70. A change of insulator was 0.69 eV off for electrons, against 0.64, and 0.87 for holes, against 0.92. Without silica, both were about twice as far off as predicting no change. Against internal photoemission, the conduction edges of insulators other than silica lay 0.5 eV too low on silicon, on average, and 0.5 eV too high on germanium. Barriers for holes were 0.7 eV too high on average, and Al₂O₃'s and HfO₂'s on silicon 0.9 to 2.3 eV too high. Nine of the alloy channels weren't compared, SiGe among them. The channel's gap, which the barrier for electrons subtracts, is unchecked, as are the density, the permittivity and the bonds.", "properties": {}}, "caveats": ["The potential feels no long-range field, and it sets where the ions near the interface end up, and so the interface's dipole. Melting eight pairs again in r²SCAN moved their mean barriers by up to 0.7 eV, and the standard errors leave that out.", "A stack has a gap if r²SCAN gives it over 0.3 eV at its one k-point. The others are averaged in, and the mean is unsound if they are the majority.", "By our own rule, a cell is partly crystallised if its cations' strongest Bragg peak is over half a perfect crystal's. Glassy ones have 0.15 to 0.4 of it, and some lie between.", "The hybrid's gaps of these glasses can miss those of real films by about 2 eV either way. Silica's is 9.9 eV against a measured 8.9 (Afanas'ev and Stesmans, 2000)."], "this_stack": {"electron_barrier_ev": 3.344, "hole_barrier_ev": 4.116, "r2scan_gap_at_one_k_point_ev": 1.163}, "mean_of_all_stacks": {"electron_barrier_ev": 3.613, "hole_barrier_ev": 3.847, "percent_with_a_gap": 100.0}, "partly_crystallised": false, "strongest_bragg_peak_of_the_cations": 0.172, "mean_atom_of_the_channel_faces": {"bonds_to_insulator_anions": 2.125, "bonds_to_insulator_cations": 0.062, "bonds_along_the_face": 0.0, "share_with_under_four_bonds": 0.0}, "largest_force_left_ev_angstrom": 0.098, "quench_ps": 13.8, "structure_from_learned_potential": {"lattice_angstrom": [[11.782, 0.0, 0.0], [0.0, 11.782, 0.0], [0.0, 0.0, 34.237]], "sites_fractional": [["Ga", 0.0047, 0.0412, 0.4292], ["In", 0.2528, 0.2353, 0.4384], ["Ga", 0.9984, 0.5157, 0.4255], ["In", 0.2716, 0.7778, 0.4293], ["Ga", 0.4966, 0.0026, 0.425], ["In", 0.7037, 0.2353, 0.4417], ["Ga", 0.5138, 0.5338, 0.425], ["In", 0.7297, 0.7505, 0.4376], ["As", 0.121, 0.3733, 0.392], ["As", 0.3781, 0.1293, 0.3855], ["As", 0.1096, 0.8825, 0.3911], ["As", 0.3851, 0.6385, 0.3831], ["As", 0.6112, 0.3733, 0.389], ["As", 0.8702, 0.1449, 0.3896], ["As", 0.618, 0.8757, 0.3869], ["As", 0.8774, 0.6432, 0.3881], ["Ga", 0.0016, 0.2534, 0.3462], ["In", 0.2457, 0.9981, 0.3445], ["Ga", 0.0011, 0.7538, 0.3451], ["In", 0.2493, 0.4977, 0.3454], ["Ga", 0.4999, 0.251, 0.3442], ["In", 0.7561, 0.0043, 0.3451], ["Ga", 0.5049, 0.7539, 0.3419], ["In", 0.7518, 0.5007, 0.3465], ["As", 0.1151, 0.125, 0.3011], ["As", 0.385, 0.375, 0.3011], ["As", 0.1151, 0.625, 0.3011], ["As", 0.385, 0.875, 0.3011], ["As", 0.6151, 0.125, 0.3011], ["As", 0.885, 0.375, 0.3011], ["As", 0.6151, 0.625, 0.3011], ["As", 0.885, 0.875, 0.3011], ["Ga", 0.0, 0.0, 0.2581], ["In", 0.25, 0.25, 0.2581], ["Ga", 0.0, 0.5, 0.2581], ["In", 0.25, 0.75, 0.2581], ["Ga", 0.5, 0.0, 0.2581], ["In", 0.75, 0.25, 0.2581], ["Ga", 0.5, 0.5, 0.2581], ["In", 0.75, 0.75, 0.2581], ["As", 0.1151, 0.375, 0.2151], ["As", 0.385, 0.125, 0.2151], ["As", 0.1151, 0.875, 0.2151], ["As", 0.385, 0.625, 0.2151], ["As", 0.6151, 0.375, 0.2151], ["As", 0.885, 0.125, 0.2151], ["As", 0.6151, 0.875, 0.2151], ["As", 0.885, 0.625, 0.2151], ["Ga", 0.0, 0.25, 0.1721], ["In", 0.25, 0.0, 0.1721], ["Ga", 0.0, 0.75, 0.1721], ["In", 0.25, 0.5, 0.1721], ["Ga", 0.5, 0.25, 0.1721], ["In", 0.75, 0.0, 0.1721], ["Ga", 0.5, 0.75, 0.1721], ["In", 0.75, 0.5, 0.1721], ["As", 0.1151, 0.125, 0.129], ["As", 0.385, 0.375, 0.129], ["As", 0.1151, 0.625, 0.129], ["As", 0.385, 0.875, 0.129], ["As", 0.6151, 0.125, 0.129], ["As", 0.885, 0.375, 0.129], ["As", 0.6151, 0.625, 0.129], ["As", 0.885, 0.875, 0.129], ["Ga", 0.0055, 0.9956, 0.0853], ["In", 0.238, 0.2636, 0.0873], ["Ga", 0.9999, 0.5092, 0.0867], ["In", 0.2474, 0.7479, 0.0838], ["Ga", 0.5084, 0.9898, 0.0891], ["In", 0.7572, 0.2429, 0.0899], ["Ga", 0.4983, 0.5036, 0.0862], ["In", 0.7563, 0.7415, 0.0854], ["As", 0.1186, 0.4012, 0.0434], ["As", 0.3887, 0.1256, 0.0577], ["As", 0.1212, 0.8812, 0.0369], ["As", 0.3836, 0.6268, 0.0402], ["As", 0.6306, 0.377, 0.0515], ["As", 0.8805, 0.1166, 0.044], ["As", 0.6158, 0.8649, 0.0434], ["As", 0.8964, 0.6319, 0.0389], ["Ga", 0.9779, 0.2749, 0.0147], ["In", 0.2659, 0.0304, 0.0063], ["Ga", 0.9789, 0.7874, 0.9939], ["In", 0.2715, 0.5051, 0.9883], ["Ga", 0.5209, 0.2296, 0.0187], ["In", 0.7463, 0.9898, 0.0006], ["Ga", 0.4704, 0.7848, 0.9985], ["In", 0.7606, 0.4866, 0.0052], ["O", 0.0835, 0.976, 0.561], ["O", 0.5757, 0.5998, 0.902], ["O", 0.804, 0.1757, 0.486], ["Hf", 0.0751, 0.6805, 0.7044], ["Si", 0.8666, 0.8465, 0.6003], ["Si", 0.6419, 0.7618, 0.7412], ["O", 0.1803, 0.9585, 0.6295], ["O", 0.4912, 0.2375, 0.7596], ["O", 0.6536, 0.1139, 0.5377], ["O", 0.4327, 0.3991, 0.6926], ["Si", 0.9234, 0.4409, 0.505], ["Si", 0.4899, 0.4798, 0.6578], ["O", 0.8789, 0.1183, 0.5505], ["Hf", 0.6507, 0.4917, 0.5001], ["O", 0.3585, 0.5778, 0.5388], ["O", 0.8633, 0.0043, 0.7756], ["O", 0.4719, 0.5414, 0.7973], ["O", 0.4527, 0.2912, 0.5536], ["O", 0.704, 0.8693, 0.7662], ["O", 0.566, 0.304, 0.9099], ["Si", 0.3074, 0.6854, 0.5168], ["O", 0.9826, 0.5551, 0.5228], ["O", 0.8654, 0.4519, 0.6705], ["Si", 0.0671, 0.0005, 0.6061], ["Hf", 0.9408, 0.1653, 0.7809], ["Hf", 0.3498, 0.3229, 0.7332], ["O", 0.8006, 0.6322, 0.8978], ["O", 0.9033, 0.7261, 0.5825], ["Hf", 0.0812, 0.4541, 0.774], ["O", 0.177, 0.6302, 0.9608], ["O", 0.4567, 0.4185, 0.6165], ["O", 0.4214, 0.0296, 0.5186], ["Si", 0.4561, 0.21, 0.8055], ["O", 0.7586, 0.8538, 0.4874], ["Hf", 0.3142, 0.5931, 0.7891], ["O", 0.9379, 0.7664, 0.6932], ["Si", 0.0981, 0.478, 0.8592], ["O", 0.0045, 0.3937, 0.7285], ["O", 0.5748, 0.105, 0.4569], ["O", 0.0736, 0.6131, 0.7581], ["O", 0.8202, 0.2649, 0.7715], ["O", 0.1798, 0.9902, 0.7048], ["O", 0.0975, 0.5962, 0.4568], ["Si", 0.1546, 0.1041, 0.7281], ["Hf", 0.8029, 0.0183, 0.5115], ["O", 0.6264, 0.4748, 0.6579], ["O", 0.3693, 0.807, 0.5283], ["O", 0.1473, 0.1624, 0.9974], ["O", 0.8396, 0.3364, 0.9822], ["O", 0.7298, 0.6261, 0.5203], ["Hf", 0.5089, 0.1704, 0.5083], ["Hf", 0.1046, 0.0406, 0.5087], ["O", 0.4187, 0.9368, 0.9829], ["O", 0.6544, 0.3172, 0.5922], ["O", 0.5151, 0.7925, 0.7287], ["Si", 0.484, 0.0447, 0.9598], ["Hf", 0.5089, 0.9725, 0.8633], ["O", 0.8933, 0.4277, 0.9117], ["O", 0.3064, 0.6692, 0.739], ["Si", 0.198, 0.1877, 0.8033], ["O", 0.8804, 0.1072, 0.8404], ["O", 0.8041, 0.4123, 0.5274], ["O", 0.0382, 0.3181, 0.6566], ["O", 0.3254, 0.6706, 0.4705], ["O", 0.868, 0.2853, 0.6064], ["O", 0.6759, 0.0913, 0.7479], ["Si", 0.6282, 0.2764, 0.8694], ["Si", 0.1207, 0.311, 0.5373], ["O", 0.0867, 0.2696, 0.7952], ["Hf", 0.8404, 0.7441, 0.528], ["O", 0.4013, 0.4964, 0.94], ["O", 0.457, 0.7151, 0.9524], ["O", 0.1961, 0.7784, 0.6808], ["O", 0.1619, 0.17, 0.9195], ["O", 0.4828, 0.4776, 0.4742], ["O", 0.365, 0.6436, 0.8856], ["O", 0.8692, 0.8851, 0.9714], ["O", 0.3853, 0.8652, 0.8696], ["O", 0.1237, 0.1206, 0.4521], ["O", 0.7202, 0.742, 0.7034], ["Si", 0.8973, 0.3195, 0.9383], ["Hf", 0.8214, 0.4941, 0.8607], ["O", 0.0235, 0.2949, 0.959], ["Si", 0.3031, 0.7554, 0.8677], ["O", 0.4547, 0.0859, 0.8242], ["Si", 0.9948, 0.425, 0.6818], ["O", 0.979, 0.4739, 0.8322], ["O", 0.4503, 0.3403, 0.9924], ["O", 0.2779, 0.7236, 0.823], ["O", 0.9556, 0.9982, 0.4806], ["Hf", 0.7464, 0.3627, 0.6451], ["O", 0.7051, 0.2642, 0.6882], ["O", 0.8089, 0.8996, 0.56], ["O", 0.1876, 0.1497, 0.8479], ["O", 0.8618, 0.1999, 0.9172], ["O", 0.6444, 0.5954, 0.4487], ["O", 0.7418, 0.3478, 0.8633], ["O", 0.2255, 0.9367, 0.4929], ["O", 0.6482, 0.9089, 0.8433], ["Si", 0.5337, 0.3747, 0.5802], ["Si", 0.7563, 0.9838, 0.7438], ["O", 0.0024, 0.745, 0.938], ["O", 0.2161, 0.3998, 0.5245], ["O", 0.0834, 0.3246, 0.5827], ["O", 0.3331, 0.2819, 0.8859], ["O", 0.6793, 0.1448, 0.8723], ["O", 0.8177, 0.9856, 0.895], ["O", 0.9631, 0.9223, 0.6215], ["O", 0.4089, 0.9, 0.4553], ["Hf", 0.4171, 0.3185, 0.9365], ["O", 0.1211, 0.3537, 0.8781], ["Hf", 0.8528, 0.8185, 0.912], ["O", 0.3652, 0.895, 0.6722], ["O", 0.6352, 0.4229, 0.7619], ["O", 0.3212, 0.254, 0.7982], ["Si", 0.0635, 0.6486, 0.4989], ["O", 0.6956, 0.7873, 0.9287], ["O", 0.3874, 0.1419, 0.9568], ["O", 0.3753, 0.2663, 0.4819], ["O", 0.0213, 0.1348, 0.7314], ["O", 0.0049, 0.3326, 0.512], ["O", 0.9758, 0.7533, 0.4944], ["O", 0.5343, 0.0069, 0.9186], ["O", 0.188, 0.0794, 0.7751], ["O", 0.0403, 0.1299, 0.6189], ["O", 0.8857, 0.8154, 0.8538], ["O", 0.249, 0.4416, 0.7565], ["Hf", 0.7693, 0.2433, 0.5442], ["Si", 0.8148, 0.82, 0.6822], ["Si", 0.6107, 0.5335, 0.7885], ["Si", 0.1199, 0.6772, 0.9218], ["O", 0.084, 0.5751, 0.8919], ["Si", 0.3601, 0.9196, 0.5007], ["O", 0.2393, 0.2093, 0.7168], ["O", 0.645, 0.6521, 0.7678], ["O", 0.1629, 0.1837, 0.5295], ["Si", 0.1534, 0.2411, 0.9592], ["Hf", 0.6712, 0.266, 0.743], ["O", 0.1895, 0.5021, 0.8248], ["O", 0.8029, 0.9477, 0.7018], ["Si", 0.4493, 0.6138, 0.921], ["Si", 0.6851, 0.6493, 0.925], ["O", 0.1699, 0.6893, 0.525], ["O", 0.6318, 0.3099, 0.4979], ["Si", 0.205, 0.2433, 0.8821], ["O", 0.4416, 0.607, 0.6646], ["O", 0.6966, 0.5365, 0.8259], ["O", 0.5893, 0.1006, 0.987], ["Si", 0.2304, 0.9119, 0.6695], ["O", 0.191, 0.7705, 0.8963], ["O", 0.8895, 0.4554, 0.4596], ["O", 0.78, 0.8279, 0.6369], ["O", 0.2415, 0.3453, 0.9592], ["Hf", 0.3903, 0.7391, 0.6952], ["Si", 0.8137, 0.1197, 0.8827], ["O", 0.5529, 0.4757, 0.5485], ["Hf", 0.3813, 0.4214, 0.517], ["O", 0.6891, 0.5909, 0.9668], ["Si", 0.0044, 0.2615, 0.6145], ["Hf", 0.8044, 0.9351, 0.8291], ["O", 0.5415, 0.2852, 0.8322], ["O", 0.0715, 0.5393, 0.6762]]}, "structure_after_r2scan": {"lattice_angstrom": [[11.782, 0.0, 0.0], [0.0, 11.782, 0.0], [0.0, 0.0, 34.237]], "sites_fractional": [["Ga", 0.9987, 0.0385, 0.4277], ["In", 0.2493, 0.2321, 0.4373], ["Ga", 0.9974, 0.5125, 0.4219], ["In", 0.2653, 0.7726, 0.4281], ["Ga", 0.4943, 0.9986, 0.4233], ["In", 0.7011, 0.234, 0.4408], ["Ga", 0.5112, 0.533, 0.4242], ["In", 0.7308, 0.7453, 0.4373], ["As", 0.1203, 0.3694, 0.3905], ["As", 0.3767, 0.1274, 0.3847], ["As", 0.1047, 0.8794, 0.3905], ["As", 0.3846, 0.639, 0.3819], ["As", 0.6078, 0.3717, 0.3885], ["As", 0.8679, 0.1473, 0.3887], ["As", 0.6189, 0.8722, 0.3866], ["As", 0.8752, 0.642, 0.3865], ["Ga", 0.0007, 0.2517, 0.3453], ["In", 0.2433, 0.9956, 0.3449], ["Ga", 0.0, 0.7529, 0.3444], ["In", 0.2488, 0.4968, 0.3454], ["Ga", 0.498, 0.2495, 0.344], ["In", 0.7551, 0.0037, 0.3453], ["Ga", 0.5053, 0.7542, 0.3416], ["In", 0.749, 0.4982, 0.3465], ["As", 0.1151, 0.125, 0.3011], ["As", 0.385, 0.375, 0.3011], ["As", 0.1151, 0.625, 0.3011], ["As", 0.385, 0.875, 0.3011], ["As", 0.6151, 0.125, 0.3011], ["As", 0.885, 0.375, 0.3011], ["As", 0.6151, 0.625, 0.3011], ["As", 0.885, 0.875, 0.3011], ["Ga", 0.0, 0.0, 0.2581], ["In", 0.25, 0.25, 0.2581], ["Ga", 0.0, 0.5, 0.2581], ["In", 0.25, 0.75, 0.2581], ["Ga", 0.5, 0.0, 0.2581], ["In", 0.75, 0.25, 0.2581], ["Ga", 0.5, 0.5, 0.2581], ["In", 0.75, 0.75, 0.2581], ["As", 0.1151, 0.375, 0.2151], ["As", 0.385, 0.125, 0.2151], ["As", 0.1151, 0.875, 0.2151], ["As", 0.385, 0.625, 0.2151], ["As", 0.6151, 0.375, 0.2151], ["As", 0.885, 0.125, 0.2151], ["As", 0.6151, 0.875, 0.2151], ["As", 0.885, 0.625, 0.2151], ["Ga", 0.0, 0.25, 0.1721], ["In", 0.25, 0.0, 0.1721], ["Ga", 0.0, 0.75, 0.1721], ["In", 0.25, 0.5, 0.1721], ["Ga", 0.5, 0.25, 0.1721], ["In", 0.75, 0.0, 0.1721], ["Ga", 0.5, 0.75, 0.1721], ["In", 0.75, 0.5, 0.1721], ["As", 0.1151, 0.125, 0.129], ["As", 0.385, 0.375, 0.129], ["As", 0.1151, 0.625, 0.129], ["As", 0.385, 0.875, 0.129], ["As", 0.6151, 0.125, 0.129], ["As", 0.885, 0.375, 0.129], ["As", 0.6151, 0.625, 0.129], ["As", 0.885, 0.875, 0.129], ["Ga", 0.0046, 0.9946, 0.0848], ["In", 0.2388, 0.2621, 0.0866], ["Ga", 0.0007, 0.5074, 0.0857], ["In", 0.2496, 0.7438, 0.0833], ["Ga", 0.5066, 0.9913, 0.0882], ["In", 0.7575, 0.2421, 0.0893], ["Ga", 0.498, 0.5025, 0.0857], ["In", 0.7537, 0.7435, 0.0844], ["As", 0.1167, 0.3968, 0.0409], ["As", 0.3871, 0.1241, 0.0546], ["As", 0.1145, 0.8721, 0.0363], ["As", 0.3821, 0.6212, 0.0374], ["As", 0.6248, 0.3706, 0.05], ["As", 0.8784, 0.1133, 0.0422], ["As", 0.6088, 0.8621, 0.041], ["As", 0.8916, 0.6292, 0.037], ["Ga", 0.9715, 0.2734, 0.0127], ["In", 0.2597, 0.018, 0.0069], ["Ga", 0.9717, 0.7808, 0.9913], ["In", 0.2675, 0.4963, 0.985], ["Ga", 0.5171, 0.2271, 0.0139], ["In", 0.7417, 0.9873, 0.9989], ["Ga", 0.4632, 0.7808, 0.9945], ["In", 0.7539, 0.483, 0.0043], ["O", 0.0774, 0.9725, 0.5581], ["O", 0.5643, 0.597, 0.898], ["O", 0.8003, 0.1702, 0.4846], ["Hf", 0.0917, 0.6743, 0.7059], ["Si", 0.8716, 0.841, 0.5998], ["Si", 0.6364, 0.7463, 0.7372], ["O", 0.1809, 0.9647, 0.6254], ["O", 0.4838, 0.2244, 0.7553], ["O", 0.6507, 0.1081, 0.5355], ["O", 0.4237, 0.389, 0.6898], ["Si", 0.9221, 0.4302, 0.5004], ["Si", 0.4792, 0.4697, 0.6551], ["O", 0.8733, 0.1144, 0.5499], ["Hf", 0.6464, 0.4878, 0.4997], ["O", 0.3484, 0.5707, 0.5368], ["O", 0.8487, 0.9926, 0.775], ["O", 0.4541, 0.5331, 0.7893], ["O", 0.4481, 0.2834, 0.5512], ["O", 0.6852, 0.8599, 0.7612], ["O", 0.5582, 0.2994, 0.9043], ["Si", 0.3015, 0.6793, 0.5143], ["O", 0.9871, 0.5403, 0.5183], ["O", 0.8634, 0.4584, 0.6645], ["Si", 0.0644, 0.0031, 0.6031], ["Hf", 0.9316, 0.1514, 0.7794], ["Hf", 0.3409, 0.3108, 0.7303], ["O", 0.7895, 0.6177, 0.8938], ["O", 0.9146, 0.7262, 0.579], ["Hf", 0.0697, 0.4391, 0.7717], ["O", 0.1739, 0.6205, 0.9559], ["O", 0.4465, 0.4068, 0.614], ["O", 0.4169, 0.0241, 0.5153], ["Si", 0.4494, 0.1979, 0.8013], ["O", 0.7538, 0.8507, 0.4869], ["Hf", 0.2929, 0.5834, 0.7831], ["O", 0.9485, 0.756, 0.6964], ["Si", 0.0884, 0.4659, 0.8561], ["O", 0.9924, 0.3921, 0.7245], ["O", 0.5722, 0.1023, 0.4547], ["O", 0.0825, 0.6002, 0.7593], ["O", 0.8154, 0.2534, 0.7678], ["O", 0.1773, 0.98, 0.7013], ["O", 0.0956, 0.597, 0.4522], ["Si", 0.1477, 0.0915, 0.7256], ["Hf", 0.7972, 0.0145, 0.5116], ["O", 0.6159, 0.4691, 0.6546], ["O", 0.3649, 0.8005, 0.5254], ["O", 0.1468, 0.1497, 0.994], ["O", 0.8361, 0.3341, 0.9799], ["O", 0.7261, 0.6208, 0.5207], ["Hf", 0.5059, 0.1645, 0.5064], ["Hf", 0.1025, 0.0342, 0.5058], ["O", 0.4111, 0.9341, 0.9793], ["O", 0.6496, 0.3127, 0.59], ["O", 0.5107, 0.7691, 0.7208], ["Si", 0.4785, 0.04, 0.956], ["Hf", 0.4973, 0.9609, 0.8599], ["O", 0.8861, 0.4124, 0.907], ["O", 0.28, 0.6644, 0.7313], ["Si", 0.1918, 0.1755, 0.8003], ["O", 0.8745, 0.1016, 0.839], ["O", 0.8024, 0.406, 0.523], ["O", 0.0357, 0.3236, 0.6521], ["O", 0.3233, 0.6627, 0.4681], ["O", 0.8645, 0.2876, 0.6027], ["O", 0.6713, 0.0825, 0.7416], ["Si", 0.6213, 0.2651, 0.8649], ["Si", 0.1163, 0.3046, 0.5326], ["O", 0.0803, 0.2563, 0.7911], ["Hf", 0.8345, 0.7412, 0.5274], ["O", 0.3908, 0.4914, 0.9352], ["O", 0.4427, 0.7125, 0.948], ["O", 0.1928, 0.7743, 0.6725], ["O", 0.1565, 0.1592, 0.9164], ["O", 0.4793, 0.475, 0.4729], ["O", 0.3561, 0.6376, 0.8805], ["O", 0.8649, 0.8805, 0.9682], ["O", 0.3699, 0.8578, 0.8634], ["O", 0.1206, 0.116, 0.4493], ["O", 0.7271, 0.7239, 0.7029], ["Si", 0.8909, 0.3098, 0.9363], ["Hf", 0.8105, 0.4807, 0.8571], ["O", 0.017, 0.2806, 0.9564], ["Si", 0.29, 0.7461, 0.8626], ["O", 0.4481, 0.0735, 0.8195], ["Si", 0.9905, 0.4285, 0.6782], ["O", 0.9692, 0.4621, 0.8284], ["O", 0.4478, 0.3379, 0.9871], ["O", 0.2638, 0.7134, 0.8177], ["O", 0.9514, 0.994, 0.4789], ["Hf", 0.7428, 0.3646, 0.6422], ["O", 0.7072, 0.2649, 0.6854], ["O", 0.8046, 0.894, 0.5608], ["O", 0.1807, 0.1386, 0.8447], ["O", 0.8491, 0.1897, 0.9164], ["O", 0.6437, 0.591, 0.4478], ["O", 0.7378, 0.3308, 0.8574], ["O", 0.2224, 0.9296, 0.4889], ["O", 0.6359, 0.8954, 0.84], ["Si", 0.5271, 0.3669, 0.5784], ["Si", 0.7471, 0.971, 0.7412], ["O", 0.9943, 0.7331, 0.9351], ["O", 0.2098, 0.392, 0.5167], ["O", 0.0781, 0.3264, 0.5775], ["O", 0.3244, 0.2755, 0.881], ["O", 0.6703, 0.1328, 0.8687], ["O", 0.8075, 0.9763, 0.8919], ["O", 0.9619, 0.9258, 0.6199], ["O", 0.4066, 0.8938, 0.4525], ["Hf", 0.4098, 0.3129, 0.9317], ["O", 0.1089, 0.3402, 0.8741], ["Hf", 0.8453, 0.8087, 0.9107], ["O", 0.3637, 0.889, 0.6667], ["O", 0.6234, 0.4131, 0.7577], ["O", 0.3144, 0.2428, 0.7942], ["Si", 0.0581, 0.6412, 0.4952], ["O", 0.6906, 0.7734, 0.9275], ["O", 0.3876, 0.1408, 0.9506], ["O", 0.3759, 0.262, 0.4789], ["O", 0.0136, 0.1178, 0.73], ["O", 0.0004, 0.3191, 0.5066], ["O", 0.9627, 0.7395, 0.4906], ["O", 0.5251, 0.9945, 0.9148], ["O", 0.1848, 0.0669, 0.772], ["O", 0.0385, 0.1337, 0.6143], ["O", 0.8748, 0.8047, 0.852], ["O", 0.2381, 0.4279, 0.7525], ["Hf", 0.766, 0.24, 0.5433], ["Si", 0.8242, 0.8031, 0.6832], ["Si", 0.5956, 0.5221, 0.7851], ["Si", 0.1113, 0.6663, 0.9181], ["O", 0.0738, 0.5639, 0.8881], ["Si", 0.3569, 0.9131, 0.4979], ["O", 0.2294, 0.199, 0.7135], ["O", 0.6358, 0.641, 0.7659], ["O", 0.1609, 0.1773, 0.5267], ["Si", 0.1488, 0.2292, 0.9565], ["Hf", 0.6657, 0.2569, 0.7395], ["O", 0.1817, 0.4873, 0.8219], ["O", 0.8049, 0.9319, 0.701], ["Si", 0.438, 0.6098, 0.917], ["Si", 0.6763, 0.6362, 0.9217], ["O", 0.1634, 0.6885, 0.5204], ["O", 0.6276, 0.3059, 0.4967], ["Si", 0.1969, 0.2331, 0.879], ["O", 0.4265, 0.5961, 0.6595], ["O", 0.6796, 0.5194, 0.8232], ["O", 0.5853, 0.0952, 0.9823], ["Si", 0.2286, 0.9083, 0.6643], ["O", 0.1775, 0.7598, 0.8908], ["O", 0.8895, 0.4471, 0.455], ["O", 0.7942, 0.8069, 0.6374], ["O", 0.2341, 0.336, 0.9548], ["Hf", 0.3793, 0.7308, 0.6889], ["Si", 0.8048, 0.1121, 0.8808], ["O", 0.546, 0.4699, 0.5474], ["Hf", 0.3764, 0.4158, 0.5149], ["O", 0.6779, 0.5695, 0.9618], ["Si", 0.0014, 0.2651, 0.6105], ["Hf", 0.7935, 0.9264, 0.8294], ["O", 0.536, 0.2734, 0.8271], ["O", 0.074, 0.539, 0.6755]]}, "definitions": "The barrier for holes is the channel's valence edge less the insulator's, and that for electrons is the insulator's conduction edge less the channel's. By our own rule, the glass's valence edge passes over one filled level for every 20 anions, which in oxides usually puts it 0.2 to 0.7 eV under the highest, and with nitrogen can put it further. Its conduction edge passes over up to as many empty levels that are spread over fewer than ten atoms.", "run_times": ["r²SCAN and HSE06 on the channel's crystal in our DFT code (8 atoms): 279 s on 16 vCPUs (AMD EPYC).", "melt, quench and vibrations of the glass with PET-MAD, 6 runs (105 atoms): 2,410 to 2,754 s each on 4 vCPUs (AMD EPYC).", "r²SCAN relaxation of the glass in our DFT code, 6 runs (105 atoms): 123 to 707 s each on 16 vCPUs (AMD EPYC, Intel Xeon).", "levels of the glass in our DFT code, once with HSE06 and twice with dielectric-dependent PBE0, 6 runs (105 atoms): 325 to 522 s each on 16 vCPUs (AMD EPYC).", "melt and quench of the insulator on the channel with PET-MAD, 10 runs (250 atoms): 879 to 1,473 s each on 16 vCPUs (AMD EPYC, Intel Xeon).", "r²SCAN relaxation of the stack in our DFT code, 10 runs (250 atoms): 295 to 1,118 s each on 16 vCPUs (AMD EPYC, Intel Xeon)."]}